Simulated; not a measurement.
{"formula": "La3Rh2In3Ge", "space_group": "P-62m", "property": "electric field gradients and quadrupole couplings", "method": {"name": "r²SCAN", "program": "dft", "known_error": "In our tests on 74 crystals, 83 quadrupole couplings of various elements lay typically 10% from the measured ones, and within 25% four times in five, though small ones can be far off."}, "notes": ["The gradients are for atoms at rest. Vzz is the tensor's principal value of largest size. A coupling is the size of eQVzz/h, for the isotope's tabulated quadrupole moment Q (Stone, IAEA, INDC(NDS)-0833, 2021).", "Spin–orbit coupling is left out, which can move the gradients at and beside In. In our tests it moved some heavy elements' by next to nothing, and Bi's in Bi₂Se₃ by over half."], "caution": "Some of these results are doubtful; see the notes after them.", "structure": {"cell": {"a": 7.771, "c": 4.16}, "sites": [["La", "3f", 0.41, 0, 0], ["Rh", "2d", "1/3", "2/3", 0.5], ["In", "3g", 0.7381, 0, 0.5], ["Ge", "1a", 0, 0, 0]], "relaxed_in": "r²SCAN", "starting_structure": "a calculated one from the Open Quantum Materials Database"}, "values": {"sites": {"La": {"Vzz_1e21_V_per_m2": -7.83, "asymmetry": 0.68, "isotope": "139La", "quadrupole_coupling_size_MHz": 39.0, "highest_NQR_line_MHz": 7.95}, "Rh": {"Vzz_1e21_V_per_m2": 14.7, "asymmetry": 0.0}, "In": {"Vzz_1e21_V_per_m2": -16.1, "asymmetry": 0.51, "Vzz_axis": "at right angles to c", "isotope": "115In", "quadrupole_coupling_size_MHz": 301, "highest_NQR_line_MHz": 49.2}, "Ge": {"Vzz_1e21_V_per_m2": 3.84, "asymmetry": 0.0, "isotope": "73Ge", "quadrupole_coupling_size_MHz": 18.2, "highest_NQR_line_MHz": 3.03}}}, "ground_state": {"method": "r²SCAN", "program": "dft", "energy_above_hull_meV_per_atom": 107, "magnetic_order": "none"}, "notes_on_the_results": {"notes": ["By Löwdin's projections, In's p orbital along the axis of Vzz holds 0.84 electrons, and the two across it 0.60 each on average. These counts move charge from anions to cations, so they compare only between sites with like neighbours, and to about 0.03 electron. In our tests such counts followed large changes of a gradient, but not always those of about 10%.", "At La, Rh and Ge, a coarser mesh of k-points may change the gradient by up to a quarter, or by 0.04 × 10²¹ V/m² where it is small."]}, "run_times": {"this_property": ["r²SCAN single point with electric field gradients (9 atoms, 2,420 k-points): 40 s on 16 vCPUs (Intel Xeon).", "r²SCAN single point with electric field gradients (9 atoms, 960 k-points): 78 s on 4 vCPUs (Intel Xeon).", "r²SCAN single point (9 atoms, 588 k-points): 78 s on 4 vCPUs (Intel Xeon).", "Together these used 21 vCPU-minutes."]}}